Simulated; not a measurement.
{"formula": "Cu(BF4)F", "space_group": "C2/c", "property": "magnetic ground state among collinear orders", "method": {"name": "r²SCAN", "program": "dft", "known_error": "On insulators without a U in our tests, it told rightly whether a magnet has a net moment or is an antiferromagnet in 124 of 135, missed measured ordered moments by 0.4 μB on average, and gave an order to 9 of 22 that really have none. Its competing phases and elements may have used one too. Put on one zero, their energies agreed within 0.13 meV per atom in nine of ten, but about one magnetic run in fifty ended in another state."}, "notes": ["The moments are spins alone, and a site's is that within a sphere whose radius is about 0.4 of its atom's shortest bond."], "caution": "Some of these results are doubtful; see the notes after them.", "structure": {"cell": {"a": 6.926, "b": 7.978, "c": 6.825, "beta": 114.98}, "sites": [["Cu", "4a", 0, 0, 0], ["B", "4e", 0, 0.3346, 0.25], ["F", "4e", 0, 0.9131, 0.25], ["F", "8f", 0.0899, 0.2307, 0.1419], ["F", "8f", 0.1593, 0.4329, 0.4001]], "relaxed_in": "r²SCAN", "starting_structure": "a calculated one from the Alexandria database"}, "values": {"magnetic_order": "antiferromagnetic", "kind_of_order_is_decided_in_this_method": true, "net_moment_μB_per_formula_unit": 0.0, "site_moments_μB": {"Cu": [0.76, -0.76]}, "list_of_orders": [{"order": "spins opposed in all of the Cu–Cu pairs at 3.40 Å and all at 5.29 Å", "energy_meV_per_magnetic_atom": -16.7}, {"order": "spins opposed in all of the Cu–Cu pairs at 3.40 Å and half at 5.29 Å", "energy_meV_per_magnetic_atom": -16.7}, {"order": "the ground state's order (spins opposed in all of the Cu–Cu pairs at 3.40 Å and none at 5.29 Å)", "energy_meV_per_magnetic_atom": -16.6}, {"order": "spins opposed in half of the Cu–Cu pairs at 3.40 Å and all at 5.29 Å", "energy_meV_per_magnetic_atom": -8.0}, {"order": "parallel spins", "energy_meV_per_magnetic_atom": 0}]}, "ground_state": {"method": "r²SCAN", "program": "dft", "energy_above_hull_meV_per_atom": 0}, "notes_on_the_results": {"notes": ["By their coarse meshes of k-points, the list's energies can be several meV off.", "Learned potentials relaxed some other structures of this formula and put them higher, and DFT didn't calculate them, so one may still be lower.", "Spins are opposed in all of the Cu–Cu pairs at 3.41 Å. The spins form alternating (001) layers, 3.1 Å apart.", "This is the lowest state found from nine collinear starts. The list's distances and energies, per Cu, are from rougher runs with fewer k-points, on the structure relaxed from parallel spins. With the two compared states relaxed and with the full k-points, this state lies 17.7 meV per Cu below parallel spins. The order that is lowest in the list has no final run to set against this one, so the pattern of the opposed spins is in doubt. The list leaves out further states, from −7.9 up.", "Without a U, the gap in r²SCAN of a compound with moments on an open d shell can be several times too narrow."]}}